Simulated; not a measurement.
{"formula": "CsCuCrF6", "space_group": "Imma", "property": "magnetic ordering temperature, exchange couplings and magnons", "method": {"name": "r²SCAN+U (U = 3 eV on Cu and 1 eV on Cr) fit to collinear orders' energies, with a classical Monte Carlo", "program": "The DFT code and UppASD 6.0.2", "known_error": "On oxides and fluorides with a U it was mostly too low, and came within a quarter of the measured ordering temperature for 7 of 9 in our first test but only 1 of 11 in a second, where it gave 0.1 to 2 times the measured one, and it was far too high for a ferromagnetic iodide."}, "notes": ["The couplings are from the energies of collinear orders, with the relaxed crystal held. 14 runs were made, in cells of up to 36 atoms. The k-meshes have 18 to 45 points. The order's distortion, which is averaged out of the structure, is left out of these runs too. It lowers the calculated order, so the model can understate that order's stability and its ordering temperature.", "The Curie–Weiss temperature is much rougher than an ordering temperature, and can have the wrong sign where couplings compete.", "With a U the couplings and magnons may still be too strong. Classical spins order too low, which can hide that in the temperature.", "The remaining notes are on the crystal's structure and ground state.", "In our tests on five chlorides and bromides, the gap in r²SCAN with a U was up to 1.5 eV too narrow. We have tested no fluoride, whose gap may be several eV too narrow.", "r²SCAN+U can choose the wrong magnetic order, or give one to a crystal that really has none."], "caution": "Some of these results are doubtful; see the notes after them.", "values": {"neel_temperature_K": null}, "structure": {"cell": {"a": 7.083, "b": 7.376, "c": 10.542}, "sites": [["Cs", "4e", 0, 0.25, 0.6197], ["Cu", "4c", 0.25, 0.25, 0.25], ["Cr", "4a", 0, 0, 0], ["F", "4e", 0, 0.25, 0.3142], ["F", "4e", 0, 0.25, 0.9436], ["F", "16j", 0.1922, 0.0453, 0.1212]], "relaxed_in": "r²SCAN+U (U = 3 eV on Cu and 1 eV on Cr)", "starting_structure": "a calculated one from the Materials Project"}, "ground_state": {"method": "r²SCAN+U", "program": "dft", "energy_above_hull_meV_per_atom": 0, "magnetic_order": "antiferromagnetic"}, "notes_on_the_results": {"notes": ["Without a U, this fit gave KCuF₃ five times its measured temperature, so with spins on Cu none of the figures below is given as a value.", "They are fitted to E = −Σ J e·e over pairs of unit vectors, so a positive J favours parallel spins. There are 7 couplings, out to 6.4 Å, which take in those of longer bonds. Of the couplings, 3 are too small to tell from none, and taken as none. The fit misses the energies by 0.03 meV per spin, where those energies span 11 meV per spin. The spins are Cu 1.0 and Cr 3.0 μB, by the orders' net moments. One of the orders lies 3.5 meV per spin below the calculated order.", "The chief couplings in meV, each with the first atom's number of such neighbours and how their spins lie: Cu–Cu −8.1 (2 at 3.54 Å, half opposed); Cu–Cr −1.0 (4 at 3.67 Å, 75% opposed), −0.07 (4 at 6.38 Å, 25% opposed); Cr–Cr −0.7 (2 at 3.69 Å, half opposed).", "All of one atom's couplings add up to: Cu +1.78, Cr +1.78 meV. In such a sum each counts as positive where it favours this order. In the model, parallel spins lie 7.4 meV per spin above this order, with the structure held.", "Cooled in UppASD, the model ends in a spiral or canted state, 3.5 meV per spin below this order. That gain is 79.7% of the cooled state's energy. In that state the Cu–Cu pairs at 3.54 Å that are parallel in this order have a mean cosine of −1.00, and the Cu–Cr pairs at 3.67 Å that are opposed in this order have a mean cosine of −0.01.", "In a classical Monte Carlo (UppASD) it is disordered even at a twenty-fifth of the 63 K of mean field, so no ordering temperature or magnons are given. The Curie–Weiss temperature is −21 K for these classical spins.", "With the same couplings, quantum spins that all had one S would have mean-field and Curie–Weiss temperatures (S + 1)/S times as large as these classical ones. But the model's moments differ in size, and if the real spins do too, no such factor holds.", "The remaining notes are on the crystal's structure and ground state.", "In its magnetic order, a distortion shifts atoms by up to 0.01 Å, which is averaged out in the structure that is given."]}, "run_times": {"this_property": ["r²SCAN+U single point, 10 runs (spin-polarised): from 7 s (18 atoms, 45 k-points) to 39 s (36 atoms, 18 k-points) on 16 vCPUs, summing to 3.2 min.", "r²SCAN+U single point, 4 runs (18 atoms, 45 k-points, spin-polarised): 23 to 36 s each on 4 vCPUs (Intel Xeon), summing to 2.0 min.", "UppASD, classical Heisenberg Monte Carlo temperature scan with the model's ground state (8 spins and 40 couplings per cell, supercells of some thousands of spins): 64 s on 16 vCPUs (AMD EPYC).", "Together these used 76 vCPU-minutes."]}}